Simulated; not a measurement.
{"formula": "Hf2RuPd", "space_group": "Fm-3m", "property": "plasma frequency and Fermi velocity", "method": {"name": "r²SCAN", "program": "The DFT code and BoltzTraP2 26.3.1", "known_error": "In our tests on 28 metals, its plasma frequencies missed the measured ones by 13% in the median and were mostly too high, most of all in the magnets Fe and FeSn, at 1.7 and 2.6 times the measured."}, "notes": ["BoltzTraP2 interpolated the bands from 256 irreducible k-points. The sums over the Fermi surface are at 300 K, without spin–orbit coupling. The plasma frequency is Drude's, unscreened. All electrons are taken to have one mean free path λ, which isn't calculated. Correlations that make electrons heavier are left out."], "structure": {"cell": {"a": 6.541}, "sites": [["Hf", "8c", 0.25, 0.25, 0.25], ["Ru", "4a", 0, 0, 0], ["Pd", "4b", 0.5, 0.5, 0.5]], "relaxed_in": "r²SCAN", "starting_structure": "a calculated one from the Alexandria database"}, "values": {"plasma_frequency_eV": 5.6, "rms_fermi_velocity_1e5_m_per_s": 5.54, "resistivity_times_mean_free_path_1e-16_ohm_m2": 8.99}, "ground_state": {"method": "r²SCAN", "program": "dft", "energy_above_hull_meV_per_atom": 89, "magnetic_order": "none"}, "notes_on_the_results": {"notes": ["On their own k-mesh, these sums have 0.68 states per eV and atom at the Fermi level."]}, "run_times": {"this_property": ["r²SCAN single point with band energies, 5 runs (4 atoms, 9×9×9 k-mesh): from 9 s (bands at 256 k-points) to 27 s (bands at 320 k-points) on 4 vCPUs (Intel Xeon), summing to 77 s.", "BoltzTraP2, band interpolation and Boltzmann transport, 3 runs (4 atoms, 3 bands): from 6 s (45 irreducible k-points) to 10 s (256 irreducible k-points) on 4 vCPUs (AMD EPYC), summing to 23 s.", "Together these used 6.7 vCPU-minutes."]}}